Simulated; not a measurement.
{"formula": "LiLu2Ir", "space_group": "Fm-3m", "property": "optical response and colour of a metal", "method": {"name": "r²SCAN", "program": "dft", "known_error": "In our tests on 21 metals, its reflectance near 633 nm missed the measured one by 4 percentage points in the median, but by 19 to 28 in copper, TiN and AuAl₂, and in an earlier test by 38 in VN."}, "notes": ["The spectrum is that of independent particles, without local fields or spin–orbit coupling. The free electrons' damping isn't calculated, but taken as 0.1 eV. The transitions between bands are smeared by 0.1 eV, and their lifetimes, which would smooth peaks and dips, are left out.", "A reflectance is a flat surface's at normal incidence, and the colour is that of its mirror reflection in daylight. They and ε are means over polarisations. The film is free-standing and has that mean ε, and the sunlight is AM1.5G. The sphere is far smaller than the wavelength, and a value for a range is a mean over photon energy.", "The lowest plasmon is taken as the first energy at which ε₁ rises through zero with an ε₂ under 2, or under 5 if that zero is sharp. The strongest peak of energy loss can lie far higher. Over 8 eV ε₁ often grazes zero, so the plasmon can be many eV wide, and another zero could have counted. Its energy hasn't been tested against measurement."], "values": {"unscreened_plasma_energy_of_free_electrons_eV": 4.37, "lowest_plasmon_eV": 11.81, "interband_onset_eV": null, "reflectance_percent": {"450 nm": 37, "550 nm": 37, "633 nm": 38, "650 nm": 41}, "permittivity_at_633_nm": {"ε1": 0.98, "ε2": 9.0}, "interband_ε2": {"0.5 eV": 28, "0.75 eV": 24, "1 eV": 22, "1.25 eV": 16, "1.5 eV": 13, "2 eV": 8.6, "3 eV": 10, "5 eV": 10}, "colour_CIELAB": {"L*": 67, "a*": 0, "b*": 0, "C*": 0}, "sunlight_absorbed_by_an_opaque_piece_percent": 51, "daylight_through_a_10_nm_film_percent": 42, "absorption_of_a_small_sphere_in_water_um2_per_um3": {"400 to 700 nm": 18, "700 to 1350 nm": 9.3}, "mean_interband_ε2_from_800_to_2500_nm": 20}, "structure": {"cell": {"a": 6.763}, "sites": [["Li", "4a", 0, 0, 0], ["Lu", "8c", 0.25, 0.25, 0.25], ["Ir", "4b", 0.5, 0.5, 0.5]], "relaxed_in": "r²SCAN", "starting_structure": "a calculated one from the Materials Project"}, "ground_state": {"method": "r²SCAN", "program": "dft", "energy_above_hull_meV_per_atom": 0, "magnetic_order": "none"}, "notes_on_the_results": {"notes": ["The mean ε₁ first rises through zero at 1.89 eV, but with an ε₂ of 9.7 that is too damped to count as a plasmon. The lowest zero that is sharp, or has little loss, is the plasmon at 11.81 eV.", "Up to 8 eV, the mean ε₂ of the transitions between bands has a local peak of 14 at 4.6 eV. It is already over 1 at 0.3 eV, the lowest energy that is looked at, so no onset is given. A clear window, in which it stays under 1 just above the plasmon, is looked for only where the plasmon lies under 5 eV.", "Between 0.5 and 5 eV, a small sphere of it in water absorbs with its most prominent peak at 3.54 eV, where its cross-section for each volume is 32 μm² per μm³ and ε is 2.1 + 7.9i. By 5 eV that cross-section has risen further, to 49. The sphere's plasmon needs ε₁ near −3.5 and a small ε₂."]}, "run_times": {"this_property": ["r²SCAN single point with independent-particle optics (4 atoms, 9×9×9 k-mesh, 75 bands, k·p interpolation between the k-points): 33 s on 4 vCPUs (Intel Xeon)."]}}